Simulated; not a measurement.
{"material": "amorphous SiO₂/largely crystalline HfO₂ with an oxide layer of 75% Sr and 25% Ti", "family": "dipole layers between amorphous silica and largely crystalline hafnia", "design": {"dopant": "Ti", "codopant": "Sr", "share": 75}, "added_cations_1e14_per_cm2": {"Sr": 5.44, "Ti": 1.81}, "method": "Learned potentials made this structure. NEP89 quenched the two films, and PET-MAD relaxed them, and then, with every mass set to 25 u, melted the middle of the stack at 5000 K, held it at 3200 K for 4.5 ps, cooled it to 1400 K in 9 ps and then to 100 K, and relaxed it. r²SCAN at 500 eV (PAW, Γ point, dipole correction) then relaxed it for up to 12 steps, towards 0.12 eV/Å. Atoms tagged 0 stayed where the potentials put them, and those tagged 2 moved as one body. The undoped stacks' and crystalline oxides' values were calculated beforehand in the DFT code, with the same PAW files. A threshold shift is the vacuum step of a blank, which is the same stack with a layer of HfO₂, less this stack's.", "check_against_measurements": "This method missed its check: for six elements, differences between mean shifts were 0.32 V off, where 0.25 was allowed and predicting no change gives 0.44. That supports a large change's direction, and not its size. The other quantities are unchecked. Measured with Sr alone, in other stacks: the most negative of five caps of unknown dose (Kirsch et al., Applied Physics Letters, 2008), whose shifts were 0.25 to 0.6 V in size (Sivasubramani et al., VLSI Symposium 2007). Measured with Ti alone, in other stacks: about +0.25 V for 1 nm of its oxide (Maeng et al., Applied Physics Letters 96, 082905, 2010).", "limits": "There is no silicon channel, gate metal or fixed charge, and the layer was put at the interface by hand. The potentials have no explicit long-range electrostatics. PET-MAD's energies favour large dipoles more than r²SCAN's do, so it probably exaggerates differences between layers. The slab's free faces can set its gap. The melt's height is fixed by an assumed volume for each oxide, which the added thickness mostly repeats.", "note": "This is one small glass. Its step scatters from glass to glass by 0.6 to 1.2 V, depending on the layer, so only the mean of many is a prediction. A state's shares are as the DFT code divides it among the atoms, and another division would give other shares.", "zero_of_the_shifts": "The blank only adds HfO₂ to HfO₂, which should shift nothing, yet its vacuum step lies 0.26 ± 0.05 V from that of the stack with no layer, for an unknown cause. So the zero of these shifts is unsure by about that much, and those from the blank were mostly more negative than the measured ones.", "threshold_shift_of_all_cells_V": {"mean": -0.927, "standard_error": 0.08, "cells": 128, "mean_from_the_stack_with_no_layer": -0.662}, "r2SCAN": {"vacuum_step_hafnia_less_silica_eV": -1.727, "slab_gap_eV": 3.514, "highest_filled_state_shares": {"Si": 0.0, "O": 0.93, "Hf": 0.05, "Ti": 0.0, "Sr": 0.01}, "lowest_empty_state_shares": {"Si": 0.0, "O": 0.42, "Hf": 0.58, "Ti": 0.0, "Sr": 0.0}, "threshold_shift_V": 0.46, "largest_force_left_eV_per_angstrom": 0.092, "dopants": {"Sr": {"effective_coordination_number": 5.63, "oxygen_bond_angstrom": 2.558, "share_of_its_oxygens_on_Si": 0.46, "share_of_its_oxygens_on_Hf": 0.65}, "Ti": {"effective_coordination_number": 4.7, "oxygen_bond_angstrom": 1.87, "share_of_its_oxygens_on_Si": 0.6, "share_of_its_oxygens_on_Hf": 0.2}}, "Si_O_Si_bridges": 41, "oxygens_on_one_Si": 14, "O_O_bonds": 0}, "structure_from_the_learned_potentials": {"cell_angstrom": [10.5, 10.5, 29.0], "elements": "Si O Si O O O O O O Si O O Si O O O Si O O O Si O O O Si O O O O O Si O Si Si Si Si Si Si O O O O O Si Si O O O Si O O Si O Si Si O O Si O Si O O O O Si O O O O O Si O O O O Hf O O O O Hf O O Hf O Hf Hf O O O O O Hf O Hf O Hf O Hf Hf Hf O Hf O Hf O Hf O Hf O O Hf O O Hf O Hf O O O O O O Hf Hf Hf Hf O O O O Hf O O O O O O O O O Hf O O Ti Sr Ti O O Sr Sr O O O Sr Sr O O Sr O O O", "tags": "110101100111101110000000111110101111000111001001001010011001101110010001122221121222121211112112111212122211222112112211121112211222222211112212111111111111111111", "positions_angstrom": [[9.198, 1.437, 10.885], [0.846, 0.403, 15.403], [9.562, 9.841, 6.465], [10.323, 7.379, 11.884], [8.583, 8.67, 5.857], [1.793, 1.568, 11.809], [10.452, 0.777, 9.986], [3.155, 3.699, 8.02], [9.185, 4.072, 5.76], [4.068, 3.012, 17.255], [2.605, 10.349, 10.038], [0.734, 9.609, 11.698], [7.795, 7.877, 9.696], [2.905, 9.26, 7.753], [3.772, 7.922, 10.066], [5.666, 3.415, 9.844], [2.674, 8.864, 9.321], [1.441, 1.63, 7.456], [7.373, 2.01, 5.94], [2.531, 6.176, 7.47], [7.741, 3.559, 6.391], [5.068, 5.57, 7.75], [2.299, 7.861, 5.53], [6.284, 1.317, 8.211], [1.29, 0.362, 10.823], [1.409, 3.095, 9.784], [9.209, 8.674, 9.891], [3.623, 1.793, 16.199], [7.705, 9.024, 13.337], [8.574, 0.166, 7.482], [6.698, 8.164, 12.433], [7.752, 3.458, 8.047], [3.557, 6.508, 10.94], [6.85, 2.581, 9.089], [5.528, 4.197, 11.311], [4.53, 8.303, 14.542], [7.122, 0.737, 6.955], [2.515, 6.272, 5.852], [0.587, 4.054, 7.476], [2.432, 6.644, 12.065], [7.122, 4.323, 11.717], [3.098, 5.443, 9.809], [2.121, 0.061, 5.552], [1.067, 1.28, 5.887], [8.082, 5.649, 11.649], [4.037, 5.784, 5.376], [10.129, 0.573, 5.552], [1.223, 8.165, 9.59], [3.575, 5.255, 8.304], [0.416, 9.106, 6.977], [4.982, 5.762, 11.309], [7.108, 8.424, 6.556], [9.461, 5.134, 12.263], [5.492, 5.781, 6.189], [1.964, 9.177, 6.427], [6.739, 8.474, 10.806], [5.155, 8.389, 13.004], [1.657, 3.068, 8.192], [7.347, 8.009, 8.115], [1.028, 3.003, 11.359], [8.072, 6.318, 10.141], [6.373, 9.893, 6.396], [4.84, 3.323, 12.45], [9.949, 2.74, 11.482], [0.08, 8.419, 10.716], [0.985, 2.749, 5.178], [1.237, 5.369, 5.304], [7.896, 1.924, 10.106], [6.233, 7.219, 5.923], [6.572, 4.59, 5.863], [0.334, 4.105, 5.875], [1.513, 4.139, 12.352], [3.876, 6.82, 14.869], [2.376, 8.19, 22.002], [0.613, 3.256, 23.817], [4.125, 7.076, 22.288], [5.87, 5.669, 21.803], [0.539, 1.414, 20.153], [1.841, 1.106, 18.043], [7.629, 0.449, 23.754], [5.562, 9.382, 20.145], [4.121, 3.26, 23.815], [0.619, 0.447, 23.76], [4.118, 1.825, 22.29], [7.889, 2.772, 16.43], [0.625, 7.073, 22.295], [9.217, 5.417, 19.698], [7.617, 3.259, 23.813], [9.289, 3.813, 18.421], [1.887, 6.227, 17.778], [0.16, 9.365, 19.45], [6.242, 1.056, 13.735], [9.367, 4.409, 23.39], [0.532, 6.134, 14.336], [5.842, 5.906, 19.644], [2.363, 0.412, 21.805], [9.096, 0.188, 19.698], [10.255, 8.192, 16.422], [7.44, 2.765, 18.387], [2.367, 4.408, 23.39], [1.978, 10.404, 19.577], [5.869, 2.94, 21.995], [0.604, 7.765, 18.1], [4.117, 5.7, 23.756], [0.615, 1.822, 22.288], [4.131, 8.508, 23.817], [9.542, 1.57, 15.831], [0.708, 4.17, 19.848], [5.87, 4.41, 23.384], [7.624, 8.509, 23.815], [5.875, 8.192, 21.993], [5.476, 6.148, 16.064], [0.678, 6.76, 20.125], [9.368, 5.669, 21.809], [2.257, 5.341, 19.548], [5.398, 2.626, 18.105], [9.378, 9.661, 23.386], [9.378, 8.19, 22.001], [2.672, 3.556, 18.052], [2.247, 9.15, 17.871], [7.34, 9.638, 19.226], [0.63, 8.505, 23.822], [7.236, 4.468, 19.451], [2.471, 0.065, 16.362], [0.617, 2.751, 18.393], [7.62, 1.825, 22.284], [5.878, 9.658, 23.385], [7.627, 6.864, 20.275], [4.565, 7.628, 20.124], [5.872, 0.416, 21.803], [7.616, 5.701, 23.762], [7.625, 7.076, 22.289], [4.121, 0.449, 23.758], [2.366, 2.937, 22.005], [9.373, 0.415, 21.798], [2.361, 5.664, 21.807], [4.037, 10.483, 19.734], [0.367, 3.131, 16.392], [7.124, 5.552, 15.355], [9.375, 1.217, 18.013], [0.619, 5.698, 23.767], [2.376, 9.658, 23.39], [7.753, 1.698, 20.143], [9.367, 2.943, 21.997], [0.689, 5.847, 12.606], [3.966, 1.276, 13.263], [7.858, 0.403, 13.672], [4.488, 4.318, 16.296], [9.345, 6.577, 18.142], [7.809, 8.502, 16.916], [10.32, 8.791, 14.122], [3.515, 9.566, 14.823], [8.745, 0.407, 12.004], [5.764, 8.22, 15.604], [6.844, 3.421, 14.141], [2.227, 5.015, 15.622], [4.154, 4.923, 19.818], [6.013, 6.713, 17.847], [9.309, 5.107, 16.133], [7.292, 6.672, 12.634], [8.861, 2.04, 14.069], [8.553, 10.342, 15.387]]}, "structure_after_r2SCAN": {"cell_angstrom": [10.5, 10.5, 29.0], "elements": "Si O Si O O O O O O Si O O Si O O O Si O O O Si O O O Si O O O O O Si O Si Si Si Si Si Si O O O O O Si Si O O O Si O O Si O Si Si O O Si O Si O O O O Si O O O O O Si O O O O Hf O O O O Hf O O Hf O Hf Hf O O O O O Hf O Hf O Hf O Hf Hf Hf O Hf O Hf O Hf O Hf O O Hf O O Hf O Hf O O O O O O Hf Hf Hf Hf O O O O Hf O O O O O O O O O Hf O O Ti Sr Ti O O Sr Sr O O O Sr Sr O O Sr O O O", "tags": "110101100111101110000000111110101111000111001001001010011001101110010001122221121222121211112112111212122211222112112211121112211222222211112212111111111111111111", "positions_angstrom": [[9.311, 1.49, 10.792], [1.249, 0.686, 15.17], [9.562, 9.841, 6.465], [10.405, 7.418, 11.805], [8.583, 8.67, 5.857], [1.855, 1.591, 11.768], [10.562, 0.841, 9.877], [3.155, 3.699, 8.02], [9.185, 4.072, 5.76], [4.532, 3.251, 17.108], [2.744, 10.372, 10.043], [0.829, 9.638, 11.569], [7.923, 7.892, 9.644], [2.905, 9.26, 7.753], [3.919, 7.952, 10.062], [5.726, 3.401, 9.875], [2.797, 8.874, 9.32], [1.441, 1.63, 7.456], [7.373, 2.01, 5.94], [2.531, 6.176, 7.47], [7.741, 3.559, 6.391], [5.068, 5.57, 7.75], [2.299, 7.861, 5.53], [6.284, 1.317, 8.211], [1.376, 0.413, 10.741], [1.487, 3.132, 9.782], [9.373, 8.64, 9.71], [4.107, 2.026, 16.082], [8.07, 9.066, 13.332], [8.574, 0.166, 7.482], [6.997, 8.326, 12.397], [7.752, 3.458, 8.047], [3.654, 6.531, 10.925], [6.88, 2.57, 9.085], [5.607, 4.192, 11.339], [4.857, 8.522, 14.431], [7.122, 0.737, 6.955], [2.515, 6.272, 5.852], [0.587, 4.054, 7.476], [2.535, 6.714, 12.048], [7.189, 4.364, 11.757], [3.136, 5.485, 9.809], [2.121, 0.061, 5.552], [1.067, 1.28, 5.887], [8.141, 5.694, 11.67], [4.037, 5.784, 5.376], [10.129, 0.573, 5.552], [1.378, 8.131, 9.568], [3.575, 5.255, 8.304], [0.416, 9.106, 6.977], [5.042, 5.746, 11.316], [7.108, 8.424, 6.556], [9.524, 5.207, 12.315], [5.492, 5.781, 6.189], [1.964, 9.177, 6.427], [6.996, 8.63, 10.776], [5.459, 8.704, 12.891], [1.657, 3.068, 8.192], [7.347, 8.009, 8.115], [1.11, 3.04, 11.351], [8.144, 6.339, 10.143], [6.373, 9.893, 6.396], [4.919, 3.271, 12.437], [10.018, 2.818, 11.379], [0.188, 8.422, 10.62], [0.985, 2.749, 5.178], [1.237, 5.369, 5.304], [7.947, 1.903, 10.075], [6.233, 7.219, 5.923], [6.572, 4.59, 5.863], [0.334, 4.105, 5.875], [1.59, 4.186, 12.335], [4.242, 7.023, 14.683], [2.929, 8.432, 21.79], [1.166, 3.498, 23.606], [4.678, 7.318, 22.077], [6.424, 5.911, 21.592], [1.065, 1.662, 19.952], [2.304, 1.357, 17.834], [8.182, 0.691, 23.542], [6.112, 9.653, 19.939], [4.674, 3.502, 23.604], [1.172, 0.689, 23.548], [4.672, 2.067, 22.079], [8.311, 2.976, 16.299], [1.178, 7.315, 22.084], [9.745, 5.662, 19.484], [8.17, 3.501, 23.602], [9.761, 4.033, 18.24], [2.417, 6.455, 17.53], [0.709, 9.604, 19.26], [6.503, 1.049, 13.626], [9.92, 4.651, 23.179], [0.761, 6.264, 14.262], [6.37, 6.162, 19.443], [2.916, 0.655, 21.594], [9.657, 0.42, 19.488], [10.754, 8.528, 16.279], [7.92, 3.004, 18.256], [2.92, 4.65, 23.179], [2.512, 10.657, 19.345], [6.422, 3.182, 21.784], [1.154, 8.009, 17.884], [4.67, 5.942, 23.545], [1.168, 2.064, 22.077], [4.684, 8.75, 23.606], [9.951, 1.773, 15.634], [1.198, 4.432, 19.632], [6.423, 4.652, 23.173], [8.178, 8.751, 23.603], [6.428, 8.435, 21.782], [5.863, 6.376, 15.903], [1.244, 7.018, 19.905], [9.921, 5.911, 21.598], [2.768, 5.581, 19.312], [5.874, 2.898, 17.958], [9.931, 9.903, 23.175], [9.932, 8.432, 21.79], [3.142, 3.789, 17.894], [2.777, 9.421, 17.645], [7.883, 9.891, 19.015], [1.183, 8.748, 23.611], [7.752, 4.71, 19.302], [2.887, 0.371, 16.13], [1.085, 3.0, 18.183], [8.173, 2.067, 22.073], [6.431, 9.9, 23.174], [8.175, 7.126, 20.062], [5.124, 7.892, 19.928], [6.425, 0.658, 21.592], [8.169, 5.943, 23.551], [8.178, 7.318, 22.078], [4.675, 0.691, 23.547], [2.919, 3.179, 21.794], [9.926, 0.658, 21.587], [2.914, 5.906, 21.596], [4.58, 10.734, 19.518], [0.798, 3.355, 16.176], [7.43, 5.681, 15.15], [9.901, 1.45, 17.811], [1.172, 5.94, 23.556], [2.929, 9.9, 23.179], [8.285, 1.914, 19.96], [9.92, 3.185, 21.785], [0.777, 5.905, 12.549], [4.422, 0.9, 12.533], [8.161, 0.506, 13.608], [4.919, 4.532, 16.112], [9.896, 6.786, 17.915], [8.272, 8.684, 16.764], [10.705, 8.97, 13.988], [3.823, 9.774, 14.621], [8.959, 0.426, 11.909], [6.087, 8.463, 15.491], [6.868, 3.408, 14.247], [2.634, 5.112, 15.318], [4.679, 5.195, 19.571], [6.574, 6.914, 17.636], [9.62, 5.247, 15.932], [7.343, 6.768, 12.584], [9.076, 2.171, 13.93], [8.956, 10.525, 15.297]]}, "run_times": ["melt and quench of 2 cells with the learned potential PET-MAD, 64 runs (162 atoms): 2,042 to 5,028 s each on 4 vCPUs (AMD EPYC, Intel Xeon).", "r²SCAN relaxation, 128 runs (162 atoms): 118 to 1,230 s each on 16 vCPUs (AMD EPYC, Intel Xeon).", "HSE06 single point, 4 runs (162 atoms): 370 to 527 s each on 16 vCPUs (AMD EPYC)."]}